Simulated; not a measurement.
{"formula": "LiMnTeO6", "space_group": "P312", "property": "band gap", "method": {"name": "HSE06, without phonons or spin–orbit coupling", "program": "The DFT code, with its own PAW data", "known_error": "In our tests on 44 magnetic insulators of 3d metals, HSE06 missed the measured gap, mostly an edge of absorption, by 0.7 eV on average, and was usually too wide."}, "notes": ["HSE06 can hold up moments and open a false gap in a compound that is really a metal, as many with one d electron or a mixed valence are.", "HSE06 with spin–orbit coupling isn't set up here for magnets.", "Spin–orbit coupling, which is left out, may change this gap.", "The remaining notes are on the crystal's structure and ground state.", "Without a U, r²SCAN can turn an insulating oxide or halide with moments into a metal.", "r²SCAN can give a metal moments that are too large, or that the real one lacks, and can choose the wrong order."], "structure": {"cell": {"a": 4.994, "c": 4.518}, "sites": [["Li", "1a", 0, 0, 0], ["Mn", "1d", "1/3", "2/3", 0.5], ["Te", "1f", "2/3", "1/3", 0.5], ["O", "6l", 0.0079, 0.3667, 0.7292]], "relaxed_in": "r²SCAN", "starting_structure": "a calculated one from the Open Quantum Materials Database"}, "values": {"band_gap_eV": 0.23, "gap_type": null, "least_direct_gap_eV": null, "band_gap_with_spin_orbit_eV": null}, "ground_state": {"method": "r²SCAN", "program": "dft", "energy_above_hull_meV_per_atom": 135, "band_gap_eV": 0.0, "band_gap_with_spin_orbit_eV": 0.0, "magnetic_order": "ferromagnetic"}, "notes_on_the_results": {"notes": ["By itself the majority spin has a gap of 0.23 eV, and the minority spin one of 3.90.", "The band edges were sought over the whole zone, but the least direct gap wasn't.", "HSE06's state is the lowest that the DFT code found in a search among other orbitals, spin states and valences, in the ground state's cell and magnetic order.", "It lies 2.3 meV per atom below the state that HSE06 reaches without a search, which over the whole zone has no gap, or one under 0.05 eV.", "Atoms of O whose moments are alike in size in r²SCAN, at about 0.10 μB, have from 0.01 to 0.44 μB in it.", "Its electrons have less symmetry than the structure, which wasn't relaxed in that state.", "A distortion would probably widen the gap.", "The search can miss a lower state, and doesn't try orders of the charges or orbitals that need a larger cell.", "The gap is from a k-mesh of 180 points, and changes by under 1% on one of 416.", "The remaining notes are on the crystal's structure and ground state.", "The crystal's relaxation began in space group C2 with 9 atoms in the primitive cell, and ended within 0.03 Å of the higher symmetry of space group P312."]}, "run_times": {"this_property": ["HSE06 single point (9 atoms, 180 k-points, spin-polarised): 2.1 min on 16 vCPUs (Intel Xeon).", "HSE06 search for a lower state of the electrons (9 atoms, 180 k-points, spin-polarised): 13 min on 16 vCPUs (Intel Xeon).", "HSE06 single point with a search for the band edges (9 atoms, 180 k-points, spin-polarised): 54 s on 16 vCPUs (Intel Xeon).", "HSE06 single point with a search for the band edges, on a denser k-mesh (9 atoms, 416 k-points, spin-polarised): 1.7 min on 16 vCPUs (Intel Xeon).", "HSE06 single point, repeated for the band edges of the state without a search (9 atoms, 180 k-points, spin-polarised): 74 s on 16 vCPUs (Intel Xeon).", "HSE06 single point for the band edges of the state without a search (9 atoms, 180 k-points, spin-polarised): 65 s on 16 vCPUs (Intel Xeon).", "Together these used 5.3 vCPU-hours."]}}